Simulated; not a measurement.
{"formula": "Ge", "crystal": "Ge", "space_group": "Fd-3m", "property": "how much a point defect lowers the lattice thermal conductivity", "of": {"defect": "Mg on Ge's site", "site": "8a (0.125, 0.125, 0.125)", "charge": -1, "unpaired_electrons": 1, "masses_amu": {"Mg": 24.3, "Ge": 72.6}, "1e20_per_cm3_as_percent_of_the_atoms": 0.23}, "method": {"programs": "VASP 6.6.1, with our own scripts for the relaxations and force constants", "steps": ["The defect's spin and starting structure were taken from a separate search of ours in VASP, among several structures.", "The aim was to relax it in r²SCAN in supercells of 64 and 216 sites, and in HSE06 and PBEsol in 64, in a uniform background charge, and to take its force constants from moving the nearby atoms by ±0.02 Å, for its scattering of phonons. The runs have a cutoff of 420 eV and one k-point, away from Γ, but for r²SCAN's relaxation in the small supercell, which has 4 symmetric ones."], "sites_in_the_supercells": {"small": 64, "large": 216}}, "no_result": "Relaxed in r²SCAN, in the small supercell with 4 symmetric k-points, its highest filled level lies only 0.04 eV below the lowest empty one of that spin. Its vibrations would then mix those levels, which force constants don't describe.", "structure": {"host": {"cell_in_Å": {"r²SCAN": {"a": 5.68}, "HSE06": {"a": 5.675}, "PBEsol": {"a": 5.701}}, "sites_in_r²SCAN": [["Ge", "8a", 0.125, 0.125, 0.125]], "origin_choice": 2, "starting_structure": "a measured one from the Crystallography Open Database"}}, "notes": ["VASP prints its BRMIX warning once in a charged cell's first, rough run, since that starts from neutral atoms' density. That one is harmless."], "run_times": ["r²SCAN relaxation in VASP (64 atoms): 721 s on 32 vCPUs (AMD EPYC)."]}